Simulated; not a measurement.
{"formula": "Cs2Mn3ScF12", "space_group": "R-3m", "property": "magnetocrystalline anisotropy and orbital moments", "method": {"name": "r²SCAN with spin–orbit coupling, in the projected form, by second variation, without the spins' canting", "program": "dft", "known_error": "Our tests hardly cover such a crystal, and so don't give its error. r²SCAN has no unique form for spins that can tilt. On 60 random magnets with small cells, in the DFT code but with older PAW data and coarser k-meshes, the spin–orbit part in its multicollinear form, which we trust less, differed from the projected form's by a median of 21%, and had the other sign for 6."}, "notes": ["These values belong to the calculated collinear order, which may well not be the real one, and another order would have others.", "The anisotropy field is 2K/M, the magnetic hardness is √(K/μ₀M²), and the bound on the energy product is for a coercivity as large as that field.", "The anisotropy is for 0 K, and includes the dipolar energy. We haven't tested the orbital moments against measurements.", "An element's sites are numbered as they come in the structure.", "The remaining notes are on the crystal's structure and ground state.", "r²SCAN+U can choose the wrong magnetic order, or give one to a crystal that really has none."], "caution": "Some of these results are doubtful; see the notes after them.", "values": {"anisotropy_constant_MJ_per_m3": 0.22, "anisotropy_energy_meV_per_magnetic_atom": 0.14, "easy_axis": "c", "direction_is_clear_of_the_known_error": null, "anisotropy_field_T": 1.0, "magnetic_hardness_parameter": 0.99, "bound_on_the_energy_product_kJ_per_m3": 56, "spin_magnetisation_T": 0.53, "orbital_moments_μB": {"spins along c": {"Mn": -0.013}, "spins along a": {"Mn": -0.003}}}, "structure": {"cell": {"a": 7.477, "c": 19.048}, "sites": [["Cs", "6c", 0, 0, 0.38], ["Mn", "9d", 0.5, 0, 0.5], ["Sc", "3a", 0, 0, 0], ["F", "18h", 0.1282, 0.8718, 0.1871], ["F", "18h", 0.1297, 0.8703, 0.9416]], "relaxed_in": "r²SCAN+U (U = 1.7 eV on Mn)", "starting_structure": "a calculated one from the Alexandria database"}, "ground_state": {"method": "r²SCAN+U", "program": "dft", "energy_above_hull_meV_per_atom": 0, "magnetic_order": "ferromagnetic", "kind_of_order_is_decided_in_this_method": false}, "notes_on_the_results": {"notes": ["These values may be far off, even in sign, since it is an insulator whose Mn has 4 of one spin's d orbitals, and none of the other's, over 80% full.", "Spin–orbit coupling is added to the collinear state by second variation. In r²SCAN the spin moments within atomic spheres are Mn 3.92, F1 0.05, F2 0.04 μB. This calculation leaves out the U, so its moments and gap differ from the ground state's. Without spin–orbit coupling, and on a rough k-mesh, the gap is about 0.4 eV, though the ground state's bands touch or overlap between its points.", "The easy axis comes out as c. Spins at right angles to it, along a, cost 0.141 meV per magnetic atom more, so K = 0.220 MJ/m³, to within about 0.001 from the k-points and their smearing. In our tests on insulators semilocal functionals have missed by as much as this K, so which direction is easiest is in some doubt.", "In meV per magnetic atom, the energy along a less that along c is made of +0.201 from spin–orbit coupling in second variation and −0.060 from the dipolar fields between the atoms (without a sample's shape). Half the change in each element's spin–orbit energy is Cs +0.001, Mn +0.218, Sc +0.001, F −0.018. That splits what two elements cause together equally between them, and would add up to the first part if second order were exact.", "Orbital moments are means over a site's atoms, projected on orthogonalised (Löwdin) atomic orbitals, in second variation, and positive where parallel to the atom's spin.", "The dipolar part is summed over the spin density of the run without spin–orbit coupling. It leaves out each atom's field on itself, taking an atom to be all the points that lie nearest to it. With touching spheres as the atoms, it would be −0.053 meV per magnetic atom, in place of −0.060.", "In its projected form, r²SCAN sees the spin density only along the direction that is being tested, so a tilt of the spins away from that direction has no exchange field. Symmetry lets the spins cant when they lie along some of these directions. The projected form leaves out the energy of that canting, which can exceed the whole anisotropy, and reverse its sign. Second variation in the multicollinear form, which includes canting but can also give an ion a false anisotropy, above all one of spin ½, would make the whole energy along a less that along c +0.172 meV per magnetic atom, in place of +0.141.", "The finest k-mesh has 512 points, with a smearing of 0.05 eV. The directions are compared by their free energies at that smearing. The PAW data and the cutoff, of 627 eV, are the defaults of the DFT code.", "The remaining notes are on the crystal's structure and ground state.", "The magnetic order is undecided, since the lowest states are too close to rank with confidence.", "The crystal comes out as a metal with its U, which suits insulators: a U favours moments, and an order of charges or orbitals that would open a gap can be missed."]}, "run_times": {"this_property": ["r²SCAN single point (18 atoms, 4×4×4 k-mesh, spin-polarised): 16 s on 4 vCPUs (Intel Xeon).", "NumPy and SciPy, dipolar sum over the spin density: 14 s on 4 vCPUs (Intel Xeon).", "r²SCAN single point with force-theorem magnetic anisotropy, continued from the converged state, 2 runs (18 atoms, 4×4×4 k-mesh, 8×8×8 k-mesh for the non-self-consistent bands, spin-polarised): 2.2 to 3.2 min each on 4 vCPUs (Intel Xeon).", "Together these used 24 vCPU-minutes."]}}